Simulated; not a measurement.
{"formula": "Ca2TaPt3Ge4", "space_group": "P-4m2", "property": "electric field gradients and quadrupole couplings", "method": {"name": "r²SCAN", "program": "dft", "known_error": "These runs use's own PAW data, which differ from the ground state's."}, "notes": ["The gradients are for atoms at rest. Vzz is the tensor's principal value of largest size. A coupling is the size of eQVzz/h, for the isotope's tabulated quadrupole moment Q (Stone, IAEA, INDC(NDS)-0833, 2021). A site's number counts its element's sites in the structure's order.", "Spin–orbit coupling is left out, which can move the gradients at and beside Ta and Pt. In our tests it moved some heavy elements' by next to nothing, and Bi's in Bi₂Se₃ by over half."], "caution": "Some of these results are doubtful; see the notes after them.", "structure": {"cell": {"a": 4.155, "c": 11.045}, "sites": [["Ca", "2g", 0, 0.5, 0.2552], ["Ta", "1a", 0, 0, 0], ["Pt", "1b", 0.5, 0.5, 0], ["Pt", "2g", 0, 0.5, 0.628], ["Ge", "1c", 0.5, 0.5, 0.5], ["Ge", "1d", 0, 0, 0.5], ["Ge", "2g", 0, 0.5, 0.8557]], "relaxed_in": "r²SCAN", "starting_structure": "a calculated one from the Alexandria database"}, "values": {"sites": {"Ca": {"Vzz_1e21_V_per_m2": 0.97, "asymmetry": 0.66, "isotope": "43Ca", "quadrupole_coupling_size_MHz": 0.958, "highest_NQR_line_MHz": 0.196}, "Ta": {"Vzz_1e21_V_per_m2": 3.68, "asymmetry": 0.0, "isotope": "181Ta", "quadrupole_coupling_size_MHz": 282, "highest_NQR_line_MHz": 60.4}, "Pt1": {"Vzz_1e21_V_per_m2": 16.5, "asymmetry": 0.0, "Vzz_axis": "along c"}, "Pt2": {"Vzz_1e21_V_per_m2": -14.8, "asymmetry": 0.22, "Vzz_axis": "along c (towards a neighbouring Ge)"}, "Ge1": {"Vzz_1e21_V_per_m2": -8.52, "asymmetry": 0.0, "isotope": "73Ge", "quadrupole_coupling_size_MHz": 40.4, "highest_NQR_line_MHz": 6.73}, "Ge2": {"Vzz_1e21_V_per_m2": -8.5, "asymmetry": 0.0, "isotope": "73Ge", "quadrupole_coupling_size_MHz": 40.3, "highest_NQR_line_MHz": 6.71}, "Ge3": {"Vzz_1e21_V_per_m2": 11.7, "asymmetry": 0.84, "isotope": "73Ge", "quadrupole_coupling_size_MHz": 55.6, "highest_NQR_line_MHz": 8.71}}}, "ground_state": {"method": "r²SCAN", "program": "dft", "energy_above_hull_meV_per_atom": 59, "magnetic_order": "none"}, "notes_on_the_results": {"notes": ["By Löwdin's projections in the DFT code, Pt1's d orbitals hold 8.93 electrons, and dxy + dx²−y² − (dxz + dyz)/2 − dz² is −0.06, with z along the axis of Vzz; Pt2's d orbitals hold 9.00 electrons, and dxy + dx²−y² − (dxz + dyz)/2 − dz² is −0.03, with z along the axis of Vzz. These counts move charge from anions to cations, so they compare only between sites with like neighbours, and to about 0.03 electron. A positive imbalance makes Vzz more positive, but uneven p orbitals, which aren't counted, often outweigh it.", "The gradient at Pt1 and Pt2 is what is left of large parts that cancel.", "At Ca, Ta, Ge1, Ge2 and Ge3, a coarser mesh of k-points may change the gradient by up to a quarter, or by 0.04 × 10²¹ V/m² where it is small.", "We haven't compared a gradient at Pt1 and Pt2 with measurement, so the known error doesn't cover it.", "Where the asymmetry is near 1, Vzz's sign and axis say little."]}, "run_times": {"this_property": ["r²SCAN single point with electric field gradients (10 atoms, 1,960 k-points): 96 s on 4 vCPUs (Intel Xeon).", "r²SCAN single point with electric field gradients on a coarser k-mesh as a check (10 atoms, 968 k-points): 2.2 min on 4 vCPUs (Intel Xeon).", "r²SCAN single point (10 atoms, 432 k-points): 38 s on 4 vCPUs (AMD EPYC).", "Together these used 18 vCPU-minutes."]}}